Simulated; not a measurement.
{"formula": "Rh2Se3", "space_group": "Pbcn", "property": "band gap", "method": {"name": "HSE06, without phonons or spin–orbit coupling, but for the values that name the coupling", "program": "dft"}, "notes": ["The change that spin–orbit coupling makes to the gap is from HSE06 made self-consistent with it."], "caution": "Some of these results are doubtful; see the notes after them.", "values": {"band_gap_eV": 0.24, "gap_type": "direct", "valence_top_at": "Γ", "conduction_bottom_at": "Γ", "least_direct_gap_eV": 0.24, "band_gap_with_spin_orbit_eV": 0.16, "least_direct_gap_with_spin_orbit_eV": 0.16}, "structure": {"cell": {"a": 8.958, "b": 6.328, "c": 6.468}, "sites": [["Rh", "8d", 0.1065, 0.248, 0.0337], ["Se", "4c", 0, 0.5472, 0.25], ["Se", "8d", 0.1515, 0.1096, 0.3949]], "relaxed_in": "r²SCAN", "starting_structure": "a calculated one from the Materials Project"}, "ground_state": {"method": "r²SCAN", "program": "dft", "energy_above_hull_meV_per_atom": 0, "band_gap_eV": 0.0, "magnetic_order": "none"}, "notes_on_the_results": {"notes": ["In so narrow a gap the coupling may have inverted the bands, which this calculation doesn't check.", "The remaining notes are on the crystal's structure and ground state.", "The ground state's bands, in r²SCAN, touch or overlap only slightly, and that functional can close a real gap."], "on_the_method": {"known_error": "In our tests on 13 compounds of Ru, Rh or Os without moments, to which it gave under 2.3 eV, HSE06's gap was always wider than the measured one, by 0.35 eV on average."}}, "run_times": {"this_property": ["HSE06 single point with band energies, 5 runs (20 atoms): from 74 s (3×3×3 k-mesh, bands at 7 k-points) to 1.8 min (54 k-points, bands at 8 k-points) on 16 vCPUs (AMD EPYC), summing to 7.3 min.", "HSE06 single point, 2 runs (20 atoms): 73 s (3×3×3 k-mesh) and 4.2 min (54 k-points) on 16 vCPUs (AMD EPYC).", "r²SCAN+SOC single point with band energies (20 atoms, 72 k-points, with a search for the band edges over many further k-points): 88 s on 16 vCPUs (AMD EPYC).", "HSE06+SOC single point with band energies, 3 runs (20 atoms, 3×3×3 k-mesh): from 17 min (bands at 2 k-points) to 22 min (bands at 7 k-points) on 8 vCPUs (AMD EPYC), summing to 61 min.", "Together these used 12 vCPU-hours."]}}